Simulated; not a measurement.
{"formula": "Y5Pt3", "space_group": "P6_3/mcm", "property": "relaxed structure and formation energy", "method": {"name": "r²SCAN", "program": "our DFT code", "known_error": "On alloys and other crystals with few anions or none in our tests, it missed measured formation enthalpies by 0.05 eV per atom and volumes by 1.5% on average. Its competing phases and elements may have used one too. Put on one zero, their energies agreed within 0.13 meV per atom in nine of ten, but about one magnetic run in fifty ended in another state."}, "notes": ["A learned potential took the relaxation's first steps, and DFT finished it. No distortion of lower symmetry was looked for, except any that an order of spins or orbitals brings, so the crystal may be unstable against one.", "The values with spin–orbit coupling rest on a further run, with no atom moved. All the others leave it out. In our tests on six compounds, our DFT code and VASP differed by 0.01 eV per atom on average in the coupling's effect on the formation energy.", "The hull is built from a list of measured and predicted phases of these elements, in the same method. Most of those were relaxed by a learned potential and then loosely by DFT, which in a few left the potential's cell as it was.", "In our tests the cohesive energies of 22 transition metals missed by 0.4 eV per atom on average, and a compound carries its elements' errors in proportion.", "The states at the Fermi level are averaged over about 0.1 eV.", "A label such as Y1 counts that element's sites, in the structure's order.", "The formation energy is relative to hcp Y (ferromagnetic in r²SCAN, unlike the real metal; the moments lower it by about 40 meV per atom) and fcc Pt.", "A real form can lie above another if it is made at high pressure or temperature. DFT can also misrank two forms, as r²SCAN puts rutile above anatase, and hcp Co above bcc."], "structure": {"cell": {"a": 8.445, "c": 6.193}, "sites": [["Y", "4d", "1/3", "2/3", 0], ["Y", "6g", 0.248, 0, 0.25], ["Pt", "6g", 0.6055, 0, 0.25]], "relaxed_in": "r²SCAN", "before_relaxation": {"source": "a calculated one from the Materials Project", "space_group": "P6_3/mcm", "cell": {"a": 8.454, "c": 6.189}, "sites": [["Y", "4d", "1/3", "2/3", 0], ["Y", "6g", 0.2478, 0, 0.25], ["Pt", "6g", 0.6056, 0, 0.25]]}}, "values": {"formation_energy_eV_per_atom": -1.047, "energy_above_hull_meV_per_atom": 41, "cohesive_energy_eV_per_atom": 5.75, "band_gap_eV": 0.0, "states_at_fermi_level_per_eV_per_atom": 0.9, "unenhanced_sommerfeld_coefficient_mJ_per_K2_per_mol_of_atoms": 2.11, "density_g_per_cm3": 8.94, "volume_Å3_per_atom": 23.91, "magnetic_order": "none", "formation_energy_with_spin_orbit_eV_per_atom": -1.035, "band_gap_with_spin_orbit_eV": 0.0, "states_at_fermi_level_with_spin_orbit_per_eV_per_atom": 0.92, "dimensions_of_bonding": 3, "is_polar": false, "nearest_neighbours_Å": {"Y–Pt": 2.92}, "neighbours": {"Y1": "6 Pt at 3.02 Å and 8 Y (2 at 3.10 and 6 at 3.59 Å)", "Y2": "5 Pt (2 at 2.92, 1 at 3.02 and 2 at 3.33 Å) and 10 Y (4 at 3.59, 2 at 3.63 and 4 at 3.74 Å)", "Pt": "9 Y (2 at 2.92, 5 at 3.02 and 2 at 3.33 Å)"}, "shortest_distances_of_other_pairs_Å": {"Pt–Pt": 3.57}, "lowest_mixture_of_other_formulas": [{"formula": "Y2Pt", "space_group": "Pnma", "share_of_atoms": 0.75, "formation_energy_eV_per_atom": -0.998, "structure_is_from": "the Materials Project"}, {"formula": "YPt", "space_group": "Pnma", "share_of_atoms": 0.25, "formation_energy_eV_per_atom": -1.351, "structure_is_from": "the Materials Project"}], "energy_above_that_mixture_meV_per_atom": 39}, "notes_on_the_results": {"notes": ["The crystal lies 41 meV per atom above another structure of this formula, one from Alexandria in space group P4/ncc. That structure has a formation energy of −1.088 eV per atom and 24.6 Å³ per atom, and is listed with 32 atoms in its primitive cell. On its own mesh of k-points, that structure's gap is zero in r²SCAN.", "The relaxed crystal is itself among the listed phases, one from the Materials Project, and the Materials Project or the COD lists a sample in its space group.", "No lower state came from starting with parallel or opposed spins."]}, "run_times": {"relaxation_and_ground_state": ["Our DFT code, r²SCAN single point, 4 runs (16 atoms): from 17 s (150 k-points, light settings) to 30 s (288 k-points) on 4 vCPUs (AMD EPYC), summing to 88 s.", "Our DFT code, r²SCAN single point, 15 runs (spin-polarised, light settings): from 10 s (16 atoms, 150 k-points) to 1.8 min (32 atoms, 108 k-points) on 16 vCPUs (AMD EPYC), summing to 6.2 min.", "Our DFT code, r²SCAN relaxation (16 atoms, 150 k-points, 5 steps): 16 s on 16 vCPUs (AMD EPYC).", "Our DFT code, r²SCAN single point with band energies (16 atoms, 175 k-points, bands at 78 k-points): 16 s on 16 vCPUs (AMD EPYC).", "Our DFT code, r²SCAN single point with density of states (16 atoms, 80 k-points, 640-point k-mesh for the density of states): 13 s on 16 vCPUs (AMD EPYC).", "Our DFT code, r²SCAN+SOC single point with density of states (16 atoms, 80 k-points, 640-point k-mesh for the density of states): 45 s on 16 vCPUs (AMD EPYC).", "Together these used 2.1 vCPU-hours."]}}